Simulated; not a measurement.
{"formula": "CaSn(SO4)3", "space_group": "R3c", "property": "Bader charges", "method": {"name": "r²SCAN, with Bader's analysis of the density", "program": "our DFT code", "known_error": "In our tests on over 100 crystals, our DFT code's and VASP's mean charges of an element differed by 0.01 e in the median, and by about 0.3 e at most, in perchlorates, where our DFT code's match a calculation with all the electrons."}, "notes": ["A Bader charge is not an oxidation state: in a salt it's usually smaller, and in an alloy it also counts how the atoms share the space.", "Our own script averages the atoms' charges, and gives any maximum of the density on a bond between two like atoms of a non-metal or metalloid to those atoms.", "The values leave out spin–orbit coupling.", "The remaining notes are on the crystal's structure and ground state.", "The gap in r²SCAN is typically 20 to 30% too narrow, by our tests."], "caution": "The crystal's structure or ground state is in some doubt; see the notes after the results.", "structure": {"cell": {"a": 8.771, "c": 23.347}, "sites": [["Ca", "6a", 0, 0, -0.0019], ["Sn", "6a", 0, 0, 0.2083], ["S", "18b", 0.0803, 0.3644, 0.2786], ["O", "18b", 0.101, 0.2096, 0.2628], ["O", "18b", 0.0703, 0.4294, 0.6322], ["O", "18b", 0.1308, 0.4866, 0.2315], ["O", "18b", 0.2111, 0.4408, 0.3277]], "relaxed_in": "r²SCAN", "starting_structure": "a calculated one from the Materials Project"}, "values": {"mean_charges_e": {"Ca": 1.72, "Sn": 2.77, "S": 4.12, "O": -1.4}, "mean_basin_volumes_Å3": {"Ca": 12.6, "Sn": 9.6, "S": 3.5, "O": 16.5}}, "ground_state": {"method": "r²SCAN", "program": "our DFT code", "energy_above_hull_meV_per_atom": 0, "magnetic_order": "none"}, "notes_on_the_results": {"notes": ["The basins leave out 11% of the cell, where the density is under 0.001 electrons per bohr³.", "The remaining notes are on the crystal's structure and ground state.", "The crystal's relaxation moved far from the starting structure."]}, "run_times": {"this_property": ["Our DFT code, r²SCAN single point with Bader charges (34 atoms, 108 k-points): 30 s on 16 vCPUs (AMD EPYC)."]}}